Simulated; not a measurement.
{"formula": "Sr2RhPt3Sn4", "space_group": "P-4m2", "property": "plasma frequency and Fermi velocity", "method": {"name": "r²SCAN", "program": "The DFT code and BoltzTraP2 26.3.1", "known_error": "In our tests on 28 metals, its plasma frequencies missed the measured ones by 13% in the median and were mostly too high, most of all in the magnets Fe and FeSn, at 1.7 and 2.6 times the measured."}, "notes": ["BoltzTraP2 interpolated the bands from 594 irreducible k-points. The sums over the Fermi surface are at 300 K, without spin–orbit coupling. The plasma frequency is Drude's, unscreened. All electrons are taken to have one mean free path λ, which isn't calculated. Correlations that make electrons heavier are left out."], "values": {"plasma_frequency_eV": 4.26, "rms_fermi_velocity_1e5_m_per_s": 5.52, "resistivity_times_mean_free_path_1e-16_ohm_m2": 15.4, "lowest_plasma_frequency_eV": 2.54, "highest_plasma_frequency_eV": 4.9, "resistivity_times_mean_free_path_along_best_axis_1e-16_ohm_m2": 11.3, "resistivity_times_mean_free_path_along_worst_axis_1e-16_ohm_m2": 54.2}, "structure": {"cell": {"a": 4.578, "c": 10.895}, "sites": [["Sr", "2g", 0, 0.5, 0.2458], ["Rh", "1a", 0, 0, 0], ["Pt", "1b", 0.5, 0.5, 0], ["Pt", "2g", 0, 0.5, 0.6316], ["Sn", "1c", 0.5, 0.5, 0.5], ["Sn", "1d", 0, 0, 0.5], ["Sn", "2g", 0, 0.5, 0.8758]], "relaxed_in": "r²SCAN", "starting_structure": "a calculated one from the Alexandria database"}, "ground_state": {"method": "r²SCAN", "program": "dft", "energy_above_hull_meV_per_atom": 14, "magnetic_order": "none"}, "notes_on_the_results": {"notes": ["The plasma frequency is 4.90 eV in the ab plane and 2.54 along c, with a root mean square of 4.26. On their own k-mesh, these sums have 0.52 states per eV and atom at the Fermi level.", "The resistivity times λ is 11.3 × 10⁻¹⁶ Ω m² in the ab plane and 54.2 along c, with a harmonic mean of 15.4."]}, "run_times": {"this_property": ["r²SCAN single point with band energies (10 atoms, 196 k-points, bands at 40 k-points): 34 s on 4 vCPUs (AMD EPYC).", "r²SCAN single point with band energies, 6 runs (10 atoms, 196 k-points): from 13 s (bands at 228 k-points) to 40 s (bands at 320 k-points) on 16 vCPUs (AMD EPYC), summing to 2.9 min.", "BoltzTraP2, band interpolation and Boltzmann transport, 4 runs (10 atoms, 8 bands): from 4 s (40 irreducible k-points) to 8 s (594 irreducible k-points) on 4 vCPUs (AMD EPYC), summing to 22 s.", "Together these used 50 vCPU-minutes."]}}